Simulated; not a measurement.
{"formula": "LiPuOTe", "space_group": "P4/nmm", "property": "effective masses", "method": {"name": "r²SCAN without spin–orbit coupling or phonons, as the bare bands' conductivity masses, averaged over each edge's carriers at 300 K", "program": "The DFT code and BoltzTraP2 26.3.1"}, "notes": ["A carrier's mass is the harmonic mean over directions.", "The distance to the next band is the least at one k-point, among the states within 0.1 eV of the edge.", "The masses are averaged over magnetic domains.", "A density-of-states mass is that of one band with both spins which would hold as many carriers.", "The moments are held in their order, which a real crystal may have lost at 300 K. Another order, even of nearly the same energy, can halve or double a heavy mass.", "The calculated cell is nearly 4 copies of a smaller one. That folds the bands, so the next band can be the same one, brought from another wavevector.", "In reality an actinide's 5f bands are much changed by spin–orbit coupling and by correlation, which are left out, so the figures for any edge that is made of them are only a rough guide.", "The remaining notes are on the crystal's structure and ground state.", "A partly filled 5f shell has several states in r²SCAN, and a calculation can end in one that is up to 0.1 eV per atom above the lowest, with another gap and another ranking of the magnetic orders.", "r²SCAN puts the filled 5f levels of plutonium too high and the empty ones too low, so the real gap may be much wider than r²SCAN's.", "r²SCAN can choose the wrong magnetic order, or give one to a crystal that really has none."], "caution": "Some of these results are doubtful; see the notes after them.", "values": {"electron_mass_mₑ": 3.8, "electron_masses_by_direction_mₑ": {"in the ab plane": 2.7, "along c": 31}, "electron_density_of_states_mass_mₑ": 4.5, "effective_density_of_conduction_states_at_300_K_per_cm3": 2.4e+20, "distance_to_the_next_conduction_band_of_its_spin_eV": 0.0, "distance_to_the_conduction_bottom_of_the_other_spin_eV": 1.4, "hole_mass_mₑ": 6.0, "hole_masses_by_direction_mₑ": {"in the ab plane": 5.4, "along c": 7.8}, "hole_density_of_states_mass_mₑ": 4.4, "effective_density_of_valence_states_at_300_K_per_cm3": 2.3e+20, "distance_to_the_next_valence_band_of_its_spin_eV": 0.0, "distance_to_the_valence_top_of_the_other_spin_eV": 1.23}, "structure": {"origin_choice": 2, "cell": {"a": 4.123, "c": 9.617}, "sites": [["Li", "2a", 0.75, 0.25, 0], ["Pu", "2c", 0.25, 0.25, 0.3808], ["O", "2b", 0.75, 0.25, 0.5], ["Te", "2c", 0.25, 0.25, 0.8133]], "relaxed_in": "r²SCAN", "starting_structure": "a calculated one from the Alexandria database"}, "ground_state": {"method": "r²SCAN", "program": "dft", "energy_above_hull_meV_per_atom": 31, "magnetic_order": "ferromagnetic", "kind_of_order_is_decided_in_this_method": false}, "notes_on_the_results": {"notes": ["The gap of these bands, 0.13 eV, is well under HSE06's, 2.32, so their edges may be other states than the real ones, or have other shapes.", "The remaining notes are on the crystal's structure and ground state.", "The ground state's moments on plutonium are the spins alone, without the orbital moments that spin–orbit coupling brings. The real moments on plutonium, and their order, may be quite different, or they may vanish.", "The magnetic order is undecided, since an order that lay near or below parallel spins in rougher runs has no final run on this structure.", "The ground state's band edges weren't searched for again with spin–orbit coupling, so its gap with that may be too wide."], "on_the_method": {"known_error": "We have no test on magnets or on bands as narrow as its electrons' and holes', whose masses depend strongly on the functional, and whose real carriers often hop as small polarons."}}, "run_times": {"this_property": ["r²SCAN single point with band energies, 9 runs (32 atoms, 60 k-points, spin-polarised): from 3.3 min (bands at 9 k-points) to 27 min (bands at 160 k-points) on 16 vCPUs (Intel Xeon), summing to 2.1 h.", "BoltzTraP2, band interpolation and Boltzmann transport (32 atoms, 23 bands, 402 irreducible k-points): 13 s on 4 vCPUs (AMD EPYC).", "Together these used 34 vCPU-hours."]}}